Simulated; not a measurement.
{"formula": "Ca2Fe2O5", "space_group": "Pnma", "property": "relaxed structure and ground state", "method": {"name": "HSEsol", "program": "dft", "in_general": "The crystal is relaxed with density functional theory in a plane-wave PAW code, using HSEsol, a hybrid of PBEsol with a quarter of exact exchange at short range, with spin. DFT starts from a learned potential's guess (PET-MAD or PET-OMat) where that lies near the starting structure, and from the starting structure too where the guess goes far. A few collinear magnetic orders are tried wherever a moment survives, and the relaxation keeps the starting symmetry unless such an order lowers it. All this is at 0 K, for perfectly ordered crystals, without zero-point energy, spin–orbit coupling, a Hubbard U or long-range dispersion forces. Here r²SCAN relaxes each crystal first and searches its magnetic orders. HSEsol then relaxes it again on a coarser k-mesh, and its energy is corrected to the usual mesh by the change that r²SCAN shows between the two. In HSE06, where we tested it, that leaves an error of about 2 meV per atom in an insulator, and up to 20 in a metal. Where both functionals give a crystal no moments and a gap of over 0.15 eV, and r²SCAN shows that the coarser mesh displaces its structure, that is corrected in the same way.", "caveats": ["HSEsol keeps HSE06's screening length, which HSE06's authors chose partly by its agreement with 13 solids' measured band gaps, and this crystal may have been among them."]}, "structure": {"cell": {"a": 5.388, "b": 14.546, "c": 5.539}, "sites": [["Ca", "8d", 0.0261, 0.1081, 0.478], ["Fe", "4a", 0, 0, 0], ["Fe", "4c", 0.0534, 0.25, 0.9354], ["O", "4c", 0.3993, 0.25, 0.8722], ["O", "8d", 0.0286, 0.6405, 0.9244], ["O", "8d", 0.2307, 0.5174, 0.2691]], "relaxed_in": "HSEsol", "starting_structure": "a measured one from the Crystallography Open Database", "before_relaxation": {"space_group": "Pnma", "cell": {"a": 5.425, "b": 14.784, "c": 5.593}, "sites": [["Ca", "8d", 0.0184, 0.1079, 0.4769], ["Fe", "4a", 0, 0, 0], ["Fe", "4c", 0.0538, 0.25, 0.9346], ["O", "4c", 0.4035, 0.25, 0.8797], ["O", "8d", 0.0267, 0.641, 0.9226], ["O", "8d", 0.2371, 0.5162, 0.2625]]}}, "values": {"volume_Å3_per_atom": 12.06, "density_g_per_cm3": 4.16, "formation_energy_eV_per_atom": -2.43, "band_gap_eV": 3.16, "least_direct_gap_eV": 3.25, "magnetic_order": "antiferromagnetic", "net_spin_moment_μB_per_formula_unit": 0.0, "largest_atomic_spin_moment_μB": 3.9}, "measured": ["Measured at 300 K: a = 5.425 Å, b = 14.784 Å and c = 5.593 Å (Kagomiya et al., Physical Chemistry Chemical Physics, 2017; COD 7229416). The relaxed volume is 3.2% smaller. In the measured cell, the relaxed fractional coordinates put every atom within 0.06 Å of its measured place."], "notes_on_the_results": {"notes": ["Relaxed Ca₂Fe₂O₅: space group Pnma, 36 atoms in the primitive cell, 12.06 Å³ per atom, 4.16 g/cm³", "Neighbours: Ca has 7 O (6 at 2.30 to 2.46 and 1 at 2.78 Å) [1 more O at 3.04 Å]. Fe1 has 6 O (2 at 1.95, 2 at 1.96 and 2 at 2.09 Å) [FeO₆ octahedron, angles 87 to 93°]. Fe2 has 4 O (2 at 1.83 and 2 at 1.90 Å) [FeO₄ tetrahedron, angles 105 to 121°]. O1 has 2 Fe at 1.90 Å (127° apart) and 2 Ca at 2.33 Å. O2 has 2 Fe at 1.83 and 2.09 Å and 2 Ca at 2.30 and 2.46 Å. O3 has 2 Fe at 1.95 and 1.96 Å (163° apart) and 4 Ca (3 at 2.37 to 2.46 and 1 at 2.78 Å). The shortest Ca–Fe distance is 3.00 Å, Ca–Ca 3.17 Å and Fe–Fe 3.39 Å.", "Formation energy: −2.430 eV per atom, from fcc Ca (space group Fm-3m), ferromagnetic bcc Fe (space group Im-3m) and O₂ molecules.", "Magnetism: antiferromagnetic, with no net moment. Spins are opposed in all of the Fe2–Fe2 pairs at 3.39 Å and in all of the Fe1–Fe2 pairs at 3.67 Å. The spins form alternating (120) layers, 2.2 Å apart. The pairs that O bridges at over 140° are Fe–O–Fe at 3.86 Å (163°), all opposed. The moments within atomic spheres, whose radii are about 0.4 of each atom's shortest bond and so grow with it, are Fe1 ±3.90, Fe2 ±3.67, O2 ±0.12 μB. r²SCAN searched the magnetic orders from 33 collinear starts, and its best with opposed spins was then relaxed in HSEsol, as were parallel spins. In HSEsol it lies 237 meV per Fe below them. In r²SCAN itself, the best order with opposed spins lies 304 meV per Fe below parallel spins.", "r²SCAN had relaxed the crystal to 12.33 Å³ per atom.", "Band gap (HSEsol): 3.16 eV, indirect, from the zone-boundary point k = (0, 0, 0.5) to the zone-boundary point k = (0.5, 0, 0). The least direct gap is 3.25 eV, at the zone-boundary point k = (0, 0, 0.5). On this structure r²SCAN's gap is 1.23 eV, and its least direct gap is 1.31 eV. Here k is in the reciprocal axes of the conventional cell."]}, "run_times": {"this_calculation": ["The learned potential PET-OMat, first guess at the structure, which DFT may not use (36 atoms): 10 s on 4 vCPUs (AMD EPYC).", "r²SCAN single point, 4 runs (36 atoms): from 33 s (12 k-points, spin-polarised) to 89 s (18 k-points, spin-polarised) on 4 vCPUs, summing to 3.8 min.", "r²SCAN single point, 40 runs (spin-polarised): from 22 s to 3.3 min (both of those: 36 atoms, 50 k-points, light settings) on 16 vCPUs, summing to 57 min.", "r²SCAN relaxation, 3 runs (36 atoms, spin-polarised): from 2.6 min (24 k-points, 7 steps) to 11 min (100 k-points, 10 steps) on 16 vCPUs, summing to 18 min.", "HSEsol single point, 4 runs (36 atoms, 12 k-points, spin-polarised): 5.3 to 9.2 min each on 16 vCPUs, summing to 31 min.", "PBEsol+U single point, 3 runs (36 atoms, 9 k-points, spin-polarised): 17 to 28 s each on 4 vCPUs (AMD EPYC), summing to 66 s.", "PBEsol+U search for the lowest filling of the orbitals (36 atoms, 9 k-points, spin-polarised, light settings): 74 s on 4 vCPUs (AMD EPYC).", "HSEsol relaxation, 2 runs (36 atoms, 12 k-points, spin-polarised): 17 min (8 steps) and 34 min (5 steps) on 16 vCPUs.", "r²SCAN single point with band energies, 3 runs (36 atoms, 100 k-points, spin-polarised): from 56 s (bands at 15 k-points) to 81 s (bands at 64 k-points) on 16 vCPUs (AMD EPYC), summing to 3.4 min.", "HSEsol single point with band energies (36 atoms, 18 k-points, bands at 2 k-points, spin-polarised): 7.7 min on 16 vCPUs (AMD EPYC).", "Together these used 45 vCPU-hours."]}}